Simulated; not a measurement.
{"formula": "CaLaGa3S7", "space_group": "P2_1", "property": "point defect", "of": {"defect": "Si on Ga's site", "site": ["Ga", "2a", 0.4534, 0.4969, 0.8986]}, "method": {"name": "HSE06 supercell at one k-point, with the atoms held where r²SCAN left them after a search in PBEsol, and corrected for its size", "program": "VASP 6.6.1, with our DFT code for the band gap and the permittivities, and pydefect 0.10.1 for the correction"}, "notes": ["Only the nearest neighbours are listed, so longer bonds may be left out.", "The remaining notes are on the crystal's structure and ground state.", "The gap in r²SCAN is typically 20 to 30% too narrow, by our tests."], "caution": "Some of these results are doubtful; see the notes after them.", "structure": {"cell": {"a": 6.238, "b": 9.572, "c": 9.63, "beta": 88.98}, "sites": [["Ca", "2a", 0.0386, 0, 0.4218], ["La", "2a", -0.0022, 0.2984, 0.1021], ["Ga", "2a", 0.4534, 0.4969, 0.8986], ["Ga", "2a", 0.4632, 0.7924, 0.5996], ["Ga", "2a", 0.5077, 0.1473, 0.7578], ["S", "2a", 0.184, 0.292, 0.3908], ["S", "2a", 0.1927, 0.0032, 0.1079], ["S", "2a", 0.276, 0.9823, 0.683], ["S", "2a", 0.2497, 0.5739, 0.0856], ["S", "2a", 0.2729, 0.2959, 0.8565], ["S", "2a", 0.2773, 0.7439, 0.4042], ["S", "2a", 0.2954, 0.623, 0.7284]], "relaxed_in": "r²SCAN", "starting_structure": "a calculated one from the Materials Project"}, "values": {"host_band_gap_eV": 3.33, "stable_charges": [1, -1], "transition_levels": [{"charges": "+1/-1", "above_valence_band_eV": 2.65, "below_conduction_band_eV": 0.68}]}, "ground_state": {"method": "r²SCAN", "program": "our DFT code", "energy_above_hull_meV_per_atom": 13, "magnetic_order": "none"}, "notes_on_the_results": {"notes": ["Charges from +1 to −1 were calculated, in a supercell of 48 atoms whose images lie 11.4 Å apart. There, at one mean-value k-point, away from Γ, VASP relaxed 14 defect structures with PBEsol, and then, with r²SCAN, the best at each charge that the defect held. A relaxation stops, often at its first step in the second functional, once it is predicted to gain under 4 meV more in the first or 8 meV in the second, and that gain is counted. One that runs out of steps may have up to 50 meV left. The size correction (after Kumagai and Oba) uses a static permittivity of 10.6 to 15.1 by axis. Of three sites it is on the one that is lowest at a charge of +1, by 0.03 and 0.13 eV in PBEsol. Its other charges were started only there, and on another site its levels may differ.", "VASP then ran HSE06 on four of the defect's structures and on the perfect cell, with the atoms held. Those are the states that were stable in r²SCAN or might become so, and the hybrid hasn't tested any other charge. The valence-band top is the perfect cell's highest level, moved by r²SCAN's step from its k-point to the true top, and the gap of 3.3 eV is HSE06's by our DFT code.", "As the Fermi level rises through the gap, the defect's charge goes from +1 to −1. (+1/−1) lies 2.65 eV above the valence-band top and 0.68 eV below the conduction-band bottom. It takes more than one electron at once (negative U), and there the charge 0 lies 0.62 eV higher by a hydrogen-like estimate.", "Counting from the valence-band top, the study from r²SCAN's energies, in the same gap, has (+1/−1) at 2.57 eV.", "At a charge of +1, it has 4 S at 2.07 to 2.17 Å, where Ga had 4 S at 2.21 to 2.31 Å. At a charge of −1, it has 3 S at 2.16 to 2.21 Å, where Ga had 4 S at 2.21 to 2.31 Å (of which 1 S is now 3.99 Å away), and lies 1.5 Å off the site.", "At a charge of −1 at least one starting structure didn't settle, or rearranged the whole cell, and is left out. Much of the conduction-band bottom lies on La, whose 4f levels r²SCAN misplaces, so the defect's levels are less sure than usual.", "HSE06 often makes so wide a gap too narrow, by a few tenths of an eV or, in the widest, by over 2 eV, so levels may lie further from one edge or both than is given, and one just inside the true gap may be missed."], "on_the_method": {"known_error": "Twenty donors' levels were 0.13 eV from measured ones on average, but the eight deeper than 0.1 eV were 0.3 off and the worst 1.2."}}, "run_times": {"this_property": ["Our DFT code, r²SCAN single point (24 atoms, 16 k-points): 17 s on 4 vCPUs (AMD EPYC).", "Our DFT code, HSE06 single point (24 atoms, 16 k-points): 99 s on 32 vCPUs (AMD EPYC).", "Our DFT code, r²SCAN single point with band energies (24 atoms, 45 k-points, bands at 4 k-points): 13 s on 16 vCPUs (AMD EPYC).", "Our DFT code, r²SCAN DFPT Γ-point phonons, permittivity and Born charges with their ground state (24 atoms, 24 k-points, further k-points of its own for the field's response): 3.7 min on 16 vCPUs (AMD EPYC).", "pydefect, finite-size charge corrections, 22 runs: 2 to 3 s each on 4 vCPUs, summing to 45 s.", "Its runs, timed or not, include those on the perfect crystal, and the semilocal search for the defect's structures."]}}